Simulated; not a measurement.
{"formula": "Rb2PbCl4", "space_group": "Pbam", "property": "effective masses", "method": {"name": "r²SCAN+rVV10 without spin–orbit coupling or phonons, as the bare bands' conductivity masses, averaged over each edge's carriers at 300 K", "program": "The DFT code and BoltzTraP2 26.3.1", "known_error": "Without spin–orbit coupling, masses in compounds of Tl, Pb, Bi, Po or At can be far off, and in our tests on two lead chalcogenides were about four times the measured ones or more."}, "notes": ["A carrier's mass is the harmonic mean over directions.", "The distance to the next band is the least at one k-point, among the states within 0.1 eV of the edge.", "Spin–orbit coupling on its heavy atoms can change the masses markedly.", "Coordinates of k are in the reciprocal axes of the conventional cell.", "The remaining notes are on the crystal's structure and ground state.", "Without spin–orbit coupling, the gap in r²SCAN+rVV10 of a halide of Tl or Pb is typically about 10% too narrow.", "With spin–orbit coupling a gap in r²SCAN+rVV10 is usually too narrow, so it needn't be nearer the real one than the gap without."], "caution": "Some of these results are doubtful; see the notes after them.", "values": {"electron_mass_mₑ": 0.92, "electron_masses_by_direction_mₑ": {"along c": 0.37, "along a": 2.1, "along b": 8.0}, "electron_density_of_states_mass_mₑ": 2.2, "effective_density_of_conduction_states_at_300_K_per_cm3": 8.4e+19, "conduction_bottom_at": "zone-boundary point k = (0.5, 0.5, 0)", "distance_to_the_next_conduction_band_eV": 0.0, "hole_mass_mₑ": 1.7, "hole_masses_by_direction_mₑ": {"along b": 1.0, "along c": 2.4, "along a": 3.0}, "hole_density_of_states_mass_mₑ": 1.8, "effective_density_of_valence_states_at_300_K_per_cm3": 6.2e+19, "valence_top_at": "zone-boundary point k = (0, 0, 0.5)", "distance_to_the_next_valence_band_eV": 0.26}, "structure": {"cell": {"a": 8.088, "b": 12.731, "c": 4.514}, "sites": [["Rb", "4g", 0.0803, 0.3191, 0], ["Pb", "2b", 0, 0, 0.5], ["Cl", "4g", 0.2207, 0.0525, 0], ["Cl", "4h", 0.1393, 0.7951, 0.5]], "relaxed_in": "r²SCAN+rVV10", "starting_structure": "a calculated one from the Alexandria database"}, "ground_state": {"method": "r²SCAN+rVV10", "program": "dft", "energy_above_hull_meV_per_atom": 18, "magnetic_order": "none"}, "notes_on_the_results": {"notes": ["Two bands meet at the conduction bottom, to within 5 meV.", "With spin–orbit coupling the conduction bottom is at Γ, so the electrons' masses may differ from these."]}, "run_times": {"this_property": ["r²SCAN+rVV10 single point with band energies, 6 runs (14 atoms, 24 k-points): from 6 s (bands at 32 k-points) to 35 s (bands at 320 k-points) on 16 vCPUs (Intel Xeon), summing to 1.9 min.", "r²SCAN+rVV10 single point with band energies (14 atoms, 24 k-points, bands at 1 k-point): 11 s on 4 vCPUs (Intel Xeon).", "BoltzTraP2, band interpolation and Boltzmann transport (14 atoms, 4 bands, 666 irreducible k-points): 9 s on 4 vCPUs (Intel Xeon).", "Together these used 32 vCPU-minutes."]}}